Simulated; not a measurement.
{"formula": "La6AgGa5", "space_group": "Immm", "property": "orbital make-up of the electronic states", "method": {"name": "r²SCAN, with Löwdin's projections of the states", "program": "our DFT code", "known_error": "In our tests on 61 crystals, our DFT code and VASP agreed within 0.05 eV on a centre and 1 point on a share nine times in ten, but another choice of orbitals often changes a share by 10 to 60% of itself, and typically moves a centre by 0.1 eV, or by 0.3 for an early metal's d and 0.7 for a metal's p."}, "notes": ["Our DFT code projects the states on free atoms' orbitals, made orthogonal by Löwdin's method, and our own script averages over energy, so counts and shares are approximate.", "A shell's centre is the mean energy of the middle 80% of its filled states, over all its element's atoms, and its marks are the means around their 10% and 90% points. Its count includes its share of the bonds, so a formally empty shell has one too.", "Energies are from the Fermi level, and states are counted down to −12 eV, or −17 for La 5d, Ga 4s and Ga 4p. A shell may have gaps between its marks, so its centre is a mean and needn't be a level. Weight in a distant band can pull a mark far out, and the centre too.", "Densities of states are of both spins, and are converged to about 5%, except beside narrow peaks and in dips. Those at the Fermi level are averaged over about 0.1 eV, so beside a steep edge they take in its tail.", "The rest of the states lies in shells that aren't named, such as most elements' outer s, or in no orbital, as between the atoms. Most metals' empty p shells aren't projected on, so their neighbours' counts and shares take in part of that weight.", "The d shell of La is wide enough to take in part of the neighbours' states, so its weight in the filled states and at the Fermi level can be too high.", "The f shell of La is empty in the free atom, so its count is mixed in from other states, and its weight in the filled states and at the Fermi level depends much on the projection."], "values": {"filled_shells": {"La 5d": {"electrons_per_atom": 2.2, "centre_eV": -1.85, "lower_mark_eV": -5.8, "upper_mark_eV": -0.2}, "La 4f": {"electrons_per_atom": 0.2, "centre_eV": -1.01, "lower_mark_eV": -3.9, "upper_mark_eV": -0.1}, "Ag 4d": {"electrons_per_atom": 9.7, "centre_eV": -4.85, "lower_mark_eV": -5.0, "upper_mark_eV": -4.7}, "Ga 4s": {"electrons_per_atom": 1.2, "centre_eV": -5.84, "lower_mark_eV": -6.5, "upper_mark_eV": -4.1}, "Ga 4p": {"electrons_per_atom": 2.0, "centre_eV": -1.34, "lower_mark_eV": -3.2, "upper_mark_eV": -0.3}}, "states_at_the_fermi_level_per_eV_per_atom": 0.86, "mean_states_per_eV_per_atom_in_ranges_from_the_fermi_level": {"−1.5 to 0 eV": 0.79, "−0.3 to 0 eV": 1.0, "0 to 0.3 eV": 0.65, "0 to 1.5 eV": 1.03}, "shares_at_the_fermi_level_percent": {"La 5d": 59, "Ga 4p": 27, "La 4f": 6, "Ga 4s": 2, "Ag 4d": 1, "the rest": 5}, "states_at_the_fermi_level_per_eV_per_atom_of_its_element": {"La 5d": 1.03, "La 4f": 0.1, "Ag 4d": 0.14, "Ga 4s": 0.032, "Ga 4p": 0.55}}, "structure": {"cell": {"a": 5.348, "b": 7.591, "c": 16.046}, "sites": [["La", "4g", 0, 0.2545, 0], ["La", "8l", 0, 0.2482, 0.332], ["Ag", "2b", 0, 0.5, 0.5], ["Ga", "2c", 0.5, 0.5, 0], ["Ga", "4i", 0, 0, 0.1629], ["Ga", "4j", 0.5, 0, 0.3344]], "relaxed_in": "r²SCAN", "starting_structure": "a calculated one from the Alexandria database"}, "ground_state": {"method": "r²SCAN", "program": "our DFT code", "energy_above_hull_meV_per_atom": 63, "magnetic_order": "none"}, "notes_on_the_results": {"notes": ["Within 1.5 eV of the Fermi level the density of states, per eV and atom and averaged over about 0.1 eV, is highest (1.95) at +1.00 eV. Within 1.5 eV of the Fermi level it is lowest (0.30) at +0.45 eV."]}, "run_times": {"this_property": ["Our DFT code, r²SCAN single point with density of states (12 atoms, 7×7×7 k-mesh, 13×13×13 k-mesh for the density of states): 70 s on 16 vCPUs (AMD EPYC)."]}}